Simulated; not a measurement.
{"formula": "Na4Np3PuS8", "space_group": "R-3m", "property": "band gap", "method": {"name": "HSE06, without phonons or spin–orbit coupling", "program": "dft", "known_error": "We have no test on such magnets, and in our tests on four magnetic dioxides of actinides HSE06 missed the measured gap by 0.3 eV on average."}, "notes": ["Whether the gap is direct is left open, since the calculated cell is nearly 4 copies of a smaller one, whose bands it folds together.", "HSE06 with spin–orbit coupling isn't set up here for magnets.", "Spin–orbit coupling, which is left out, splits a partly filled f shell, and may change this gap markedly.", "The remaining notes are on the crystal's structure and ground state.", "A partly filled 5f shell has several states in r²SCAN, and a calculation can end in one that is up to 0.1 eV per atom above the lowest, with another gap and another ranking of the magnetic orders.", "The ground state's moments on neptunium and plutonium are the spins alone, without the orbital moments that spin–orbit coupling brings. The real moments on neptunium and plutonium, and their order, may be quite different, or they may vanish.", "r²SCAN puts the filled 5f levels of neptunium and plutonium too high and the empty ones too low, so the real gap may be much wider than r²SCAN's.", "The ground state's two gaps alone don't show whether spin–orbit coupling has inverted the bands.", "r²SCAN can choose the wrong magnetic order, or give one to a crystal that really has none."], "values": {"band_gap_eV": 1.33, "gap_type": null, "least_direct_gap_eV": null, "band_gap_with_spin_orbit_eV": null}, "structure": {"cell": {"a": 8.199, "c": 19.799}, "sites": [["Na", "3a", 0, 0, 0], ["Na", "9e", 0.5, 0, 0], ["Np", "9d", 0.5, 0, 0.5], ["Pu", "3b", 0, 0, 0.5], ["S", "6c", 0, 0, 0.2444], ["S", "18h", 0.1667, 0.8333, 0.0895]], "relaxed_in": "r²SCAN", "starting_structure": "a calculated one from the Alexandria database"}, "ground_state": {"method": "r²SCAN", "program": "dft", "energy_above_hull_meV_per_atom": 0, "band_gap_eV": 0.46, "band_gap_with_spin_orbit_eV": 0.27, "magnetic_order": "ferromagnetic", "kind_of_order_is_decided_in_this_method": false}, "run_times": {"this_property": ["HSE06 single point with band energies, 2 runs (16 atoms, 3×3×3 k-mesh, bands at 8 k-points, spin-polarised): 20 to 34 min each on 16 vCPUs (Intel Xeon).", "PBEsol+U single point, 2 runs (16 atoms, 6 k-points, spin-polarised): 29 s to 4.5 min each on 4 vCPUs (Intel Xeon).", "PBEsol+U search for the lowest filling of the orbitals (16 atoms, 6 k-points, spin-polarised, light settings): 4.6 min on 4 vCPUs (Intel Xeon).", "Together these used 15 vCPU-hours."]}}